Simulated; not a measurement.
{"formula": "ZrRhAl", "space_group": "P-62m", "property": "electric field gradients and quadrupole couplings", "method": {"name": "r²SCAN", "program": "dft", "known_error": "In our tests on 74 crystals, 83 quadrupole couplings of various elements lay typically 10% from the measured ones, and within 25% four times in five, though small ones can be far off."}, "notes": ["The gradients are for atoms at rest. Vzz is the tensor's principal value of largest size. A coupling is the size of eQVzz/h, for the isotope's tabulated quadrupole moment Q (Stone, IAEA, INDC(NDS)-0833, 2021). A site's number counts its element's sites in the structure's order."], "caution": "Some of these results are doubtful; see the notes after them.", "structure": {"cell": {"a": 7.155, "c": 3.481}, "sites": [["Zr", "3f", 0.4074, 0, 0], ["Rh", "1a", 0, 0, 0], ["Rh", "2d", "1/3", "2/3", 0.5], ["Al", "3g", 0.7443, 0, 0.5]], "relaxed_in": "r²SCAN", "starting_structure": "a calculated one from the Open Quantum Materials Database"}, "values": {"sites": {"Zr": {"Vzz_1e21_V_per_m2": 3.03, "asymmetry": 0.26, "isotope": "91Zr", "quadrupole_coupling_size_MHz": 12.9, "highest_NQR_line_MHz": 3.82}, "Rh1": {"Vzz_1e21_V_per_m2": 8.1, "asymmetry": 0.0}, "Rh2": {"Vzz_1e21_V_per_m2": 17.2, "asymmetry": 0.0}, "Al": {"Vzz_1e21_V_per_m2": 0.64, "asymmetry": 0.53, "Vzz_axis": "along c", "isotope": "27Al", "quadrupole_coupling_size_MHz": 2.29, "highest_NQR_line_MHz": 0.653}}}, "ground_state": {"method": "r²SCAN", "program": "dft", "energy_above_hull_meV_per_atom": 0, "magnetic_order": "none"}, "notes_on_the_results": {"notes": ["By Löwdin's projections, Al's p orbital along the axis of Vzz holds 0.77 electrons, and the two across it 0.81 each on average. These counts move charge from anions to cations, so they compare only between sites with like neighbours, and to about 0.03 electron. In our tests an imbalance of under 0.2 electron followed the gradient poorly.", "At Zr, Rh1 and Rh2, a coarser mesh of k-points may change the gradient by up to a quarter, or by 0.04 × 10²¹ V/m² where it is small."]}, "run_times": {"this_property": ["r²SCAN single point with electric field gradients (9 atoms, 3,312 k-points): 17 s on 16 vCPUs (AMD EPYC).", "r²SCAN single point with electric field gradients (9 atoms, 1,458 k-points): 27 s on 4 vCPUs (AMD EPYC).", "r²SCAN single point (9 atoms, 686 k-points): 24 s on 4 vCPUs (AMD EPYC).", "Together these used 7.9 vCPU-minutes."]}}